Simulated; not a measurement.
{"formula": "C12H28Br12Cu6N4Pb", "space_group": "R-3", "property": "spin–orbit splittings at the band edges", "method": {"name": "r²SCAN with spin–orbit coupling", "program": "dft", "known_error": "In our tests on 11 semiconductors with no atom heavier than tellurium, r²SCAN's split-off energies were typically 5% under the measured ones (in Carrier and Wei, arXiv:cond-mat/0403409), while its gaps are usually too narrow, and its spin splittings have had only one test against measurement (Sakano et al., arXiv:1205.3005)."}, "notes": ["The bands, and so the gap, were made self-consistent with spin–orbit coupling, with no atom moved.", "The crystal has an inversion, which with time reversal keeps every level twofold, so no band's spins are split.", "Coordinates of k are in the reciprocal axes of the conventional cell.", "The remaining notes are on the crystal's structure and ground state.", "r²SCAN binds monovalent Cu in halides too weakly against divalent Cu and the metal, by 0.3 to 0.5 eV for each Cu atom in our tests against measurement. So it makes the real CuCl, CuBr and CuI unstable, and halides with less Cu too stable.", "r²SCAN+rVV10 puts Cu's and Ag's filled d levels too high, so such a compound's gap is typically 0.6 to 1.1 eV too narrow, and can close.", "With spin–orbit coupling a gap in r²SCAN+rVV10 is usually too narrow, so it needn't be nearer the real one than the gap without."], "caution": "The crystal's structure or ground state is in some doubt; see the notes after the results.", "values": {"r²SCAN_gap_without_the_coupling_eV": 2.45, "r²SCAN_gap_with_the_coupling_eV": 2.17, "valence_top_at": "zone-boundary point k = (0, 0, 1.5)", "conduction_bottom_at": "near k = (0, 0, 0.88)", "valence_spin_splitting_meV": 0, "valence_spin_splitting_coefficient_α_eV_Å": 0, "conduction_spin_splitting_meV": 0, "conduction_spin_splitting_coefficient_α_eV_Å": 0}, "structure": {"cell": {"a": 11.168, "c": 22.587}, "sites": [["N", "6c", 0, 0, 0.1974], ["N", "6c", 0, 0, 0.3073], ["H", "6c", 0, 0, 0.1517], ["H", "6c", 0, 0, 0.3529], ["H", "18f", 0.0053, 0.1903, 0.1989], ["H", "18f", -0.0195, 0.8032, 0.6977], ["H", "18f", 0.0576, 0.2106, 0.694], ["H", "18f", 0.0423, 0.2049, 0.7982], ["Pb", "3a", 0, 0, 0], ["Cu", "18f", 0.074, 0.226, 0.5311], ["C", "18f", 0.0575, 0.9118, 0.7816], ["C", "18f", 0.0517, 0.9066, 0.7139], ["Br", "18f", 0.0287, 0.8053, 0.0834], ["Br", "18f", 0.0763, 0.2353, 0.4231]], "relaxed_in": "r²SCAN+rVV10", "starting_structure": "a measured one from the Crystallography Open Database"}, "ground_state": {"method": "r²SCAN+rVV10", "program": "dft", "energy_above_hull_meV_per_atom": 115, "magnetic_order": "none"}, "notes_on_the_results": {"notes": ["Without the coupling, neither edge is a threefold level that lies clear of the other bands, so no split-off energy is given.", "The remaining notes are on the crystal's structure and ground state.", "Its volume ends 5% smaller than in the measured structure from which it began.", "The ground state's band edges weren't searched for again with spin–orbit coupling, so its gap with that may be too wide."]}, "run_times": {"this_property": ["r²SCAN single point, 2 runs (63 atoms): 8 s (16 k-points) and 17 s (4×4×4 k-mesh) on 16 vCPUs (AMD EPYC).", "r²SCAN single point with band energies, 2 runs (63 atoms, 16 k-points): 26 s (bands at 39 k-points) and 26 s (bands at 26 k-points) on 16 vCPUs (AMD EPYC).", "r²SCAN+SOC single point with band energies (63 atoms, 16 k-points, with a search for the band edges over many further k-points): 32 s on 16 vCPUs (AMD EPYC).", "Together these used 29 vCPU-minutes."]}}